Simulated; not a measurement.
{"formula": "Mg3CdTe4", "space_group": "P-43m", "property": "core-level shift in X-ray photoemission", "of": {"line": "Te 3d", "reference": "NiTe₂, in space group 164"}, "method": {"name": "r²SCAN without spin–orbit coupling, with a core electron taken out of one atom in a supercell of 32 atoms, and the valence electrons relaxed (ΔSCF). Our own script subtracts the reference crystal's result", "program": "VASP 6.6.1, with our DFT code and pydefect 0.10.1 for a charged supercell's images", "known_error": "In our tests on 31 lines of mostly covalent crystals with a gap and no oxygen or halogen, it missed the measured shifts by 0.3 eV on average, usually too high, and by about 0.9 in diamond, AlN and ZnS, while in ionic oxides most shifts were about 1 eV too high."}, "notes": ["The hole leaves the supercell charged. The screening part includes a correction of +0.37 eV for its periodic images, with the electrons' permittivity of 5.5 that our DFT code gives in r²SCAN.", "Counted from the valence band's top, as the known error's measurements of such crystals are too, a shift tells as much of that top as of the atom's charge. Counted from the Fermi level, as most spectra are, the line would lie higher by up to that top's real distance from the conduction band. The top is r²SCAN's, whose error differs between kinds of state, so a small shift between two crystals with unlike tops may be the functional's.", "If the valence band's top is mainly of the p states of Te, spin–orbit coupling would raise it, and the shift with it, by tenths of an eV.", "A positive shift is a higher binding energy than the reference's. The initial-state part is from the level's depth in the ground state, and the screening part is positive where the hole is screened less well than in the reference. Satellites, vibrations and surfaces are left out.", "The level's depth is from the crystal's own cell, and the screening part from two runs of the supercell with the same settings, with the hole and without. There the hole's atom is a species of its own, and the others may have softer PAW files.", "The reference was calculated at its measured structure.", "The remaining notes are on the crystal's structure and ground state.", "The gap in r²SCAN+rVV10 is typically 20 to 30% too narrow, by our tests.", "With spin–orbit coupling a gap in r²SCAN+rVV10 is usually too narrow, so it needn't be nearer the real one than the gap without."], "values": {"binding_energy_from_the_valence_band_top_eV": 571.6, "binding_energy_shift_eV": -1.02, "initial_state_part_eV": -2.32, "screening_part_eV": 1.3, "counted_from": "the valence band's top", "reference_counted_from": "the Fermi level"}, "structure": {"cell": {"a": 6.458}, "sites": [["Mg", "3c", 0, 0.5, 0.5], ["Cd", "1a", 0, 0, 0], ["Te", "4e", 0.253, 0.253, 0.253]], "relaxed_in": "r²SCAN+rVV10", "starting_structure": "an ordered model of a disordered alloy, made by putting other elements into a structure from the Materials Project or the Crystallography Open Database and relaxing it with the learned potential PET-OMat"}, "ground_state": {"method": "r²SCAN+rVV10", "program": "our DFT code", "energy_above_hull_meV_per_atom": 2, "magnetic_order": "none"}, "run_times": {"this_property": ["Our DFT code, r²SCAN DFPT permittivity and Born charges with their ground state (8 atoms, 5×5×5 k-mesh, 5×5×5 k-mesh for the density and further k-points of its own for the field's response): 15 s on 16 vCPUs (AMD EPYC).", "pydefect, image-charge correction: 1 s on 4 vCPUs (Intel Xeon).", "Its runs, timed or not, include those on its reference."]}}